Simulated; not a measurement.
{"formula": "PuO2", "space_group": "Fm-3m", "property": "surface energy and band edges", "of": {"face": "(1 1 1)", "termination": "O, with Pu at 0.76 Å beneath it as cut"}, "method": {"name": "r²SCAN on a slab", "program": "dft"}, "notes": ["The cut breaks 16.0 Pu–O (2.39 Å) bonds per nm², for the two new faces together.", "The slab is bare and stoichiometric. A learned potential (PET-OMat) chose its cut and starting positions, from which r²SCAN relaxed it.", "The values leave out spin–orbit coupling.", "The remaining notes are on the crystal's structure and ground state.", "A partly filled 5f shell has several states in r²SCAN, and a calculation can end in one that is up to 0.1 eV per atom above the lowest, with another gap and another ranking of the magnetic orders.", "r²SCAN puts the filled 5f levels of plutonium too high and the empty ones too low, so the real gap may be much wider than r²SCAN's, as it was by 1.5 to 2 eV in our tests of three dioxides.", "With spin–orbit coupling a gap in r²SCAN is usually too narrow, so it needn't be nearer the real one than the gap without.", "r²SCAN can choose the wrong magnetic order, or give one to a crystal that really has none."], "caution": "Some of these results are doubtful; see the notes after them.", "structure": {"cell": {"a": 5.403}, "sites": [["Pu", "4a", 0, 0, 0], ["O", "8c", 0.25, 0.25, 0.25]], "relaxed_in": "r²SCAN", "starting_structure": "a measured one from the Crystallography Open Database", "slab": {"atoms": 18, "thickness_A": 18.9, "surface_cell": {"a": 3.8, "b": 3.8, "gamma": 120.0}}}, "values": {"surface_energy_J_per_m2": null, "ionisation_energy_eV": null, "electron_affinity_eV": null}, "ground_state": {"method": "r²SCAN", "program": "dft", "energy_above_hull_meV_per_atom": 0, "magnetic_order": "antiferromagnetic"}, "notes_on_the_results": {"notes": ["The slab, or the cell that it's set against, may not have kept the crystal's state of spins and orbitals, since the slab has under a quarter of that cell's gap. So its figures are unreliable, and none is given as a value.", "The remaining notes are on the crystal's structure and ground state.", "The ground state's moments on plutonium are the spins alone, without the orbital moments that spin–orbit coupling brings. The real moments on plutonium, and their order, may be quite different, or they may vanish.", "A distortion to a lower symmetry strains the crystal by up to 0.9% and shifts atoms by up to 0.03 Å, which is averaged out in the structure that is given."], "on_the_method": {"known_error": "None applies, since it gives no value."}}, "run_times": {"this_property": ["The learned potential PET-OMat, screening and relaxations of candidate slabs, 3 runs (at most 96 atoms): from 38 s (1 face) to 1.7 min (7 faces) on 16 vCPUs (AMD EPYC), summing to 3.0 min.", "r²SCAN relaxation in a fixed cell, 6 runs (spin-polarised, cell with vacuum): from 55 s (18 atoms, 25 k-points, 4 steps) to 34 min (48 atoms, 10 k-points, 5 steps) on 16 vCPUs (AMD EPYC), summing to 62 min.", "r²SCAN single point, 5 runs (spin-polarised): from 53 s (6 atoms, 2,475 k-points) to 5.3 min (30 atoms, 18 k-points, cell with vacuum) on 16 vCPUs, summing to 15 min.", "r²SCAN single point, 3 runs (spin-polarised): from 29 s (6 atoms, 180 k-points) to 10 min (30 atoms, 8 k-points, cell with vacuum) on 4 vCPUs (AMD EPYC), summing to 11 min.", "r²SCAN single point, 2 runs (spin-polarised, cell with vacuum): 4.2 min (54 atoms, 25 k-points) and 31 min (48 atoms, 18 k-points) on 32 vCPUs.", "r²SCAN single point with band energies (54 atoms, 25 k-points, bands at 20 k-points, spin-polarised, cell with vacuum): 9.8 min on 16 vCPUs (AMD EPYC).", "r²SCAN single point with band energies (6 atoms, 108 k-points, bands at 1 k-point, spin-polarised): 8 s on 4 vCPUs (AMD EPYC).", "r²SCAN single point with band energies (48 atoms, 18 k-points, bands at 35 k-points, spin-polarised, cell with vacuum): 32 min on 32 vCPUs (AMD EPYC).", "HSE06 single point with band energies, 2 runs (6 atoms, 108 k-points, bands at 3 k-points, spin-polarised): 52 to 80 s each on 16 vCPUs (AMD EPYC).", "PBEsol+U single point, 4 runs (6 atoms, 32 k-points, spin-polarised): 4 to 29 s each on 4 vCPUs (Intel Xeon), summing to 43 s.", "PBEsol+U search for the lowest filling of the orbitals (6 atoms, 32 k-points, spin-polarised, light settings): 3.5 min on 4 vCPUs (Intel Xeon).", "HSE06 single point, with its SCF unconverged, 4 runs (spin-polarised, cell with vacuum): from 5.9 min (36 atoms, 9 k-points) to 6.1 min (30 atoms, 8 k-points) on 16 vCPUs (AMD EPYC), summing to 24 min.", "r²SCAN relaxation in a fixed cell, with its SCF unconverged (48 atoms, 10 k-points, spin-polarised, cell with vacuum): 8.8 min on 16 vCPUs (AMD EPYC).", "Together these used 70 vCPU-hours.", "These runs were for 3 cuts of its faces together."]}}